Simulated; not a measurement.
{"formula": "KBr", "space_group": "Fm-3m", "property": "sound speeds, the Debye temperature, and rough estimates of the thermal conductivity", "method": {"name": "Christoffel's equation for sound, starting from the crystal as relaxed in vdW-DF3-opt2", "program": "VASP 6.6.1", "run_in": "vdW-DF3-opt2", "by_quantity": ["Debye temperature, longitudinal speed of sound, transverse speed of sound: vdW-DF3-opt2, from the elastic constants"], "in_general": "The elastic constants, from strained cells in the ground state's own method, give the speeds and the Debye temperature. Cahill's model gives the conductivity of a glass, and Slack's formula a rough one for the crystal, with no scattering calculated and the anharmonicity guessed from Poisson's ratio. In our test on 51 measured crystals, with r²SCAN's elastic constants, Slack's was typically off by a factor of 2.6, either way. The ground state's own program gives the stresses. Our own scripts fit the elastic constants to them, and apply the published formulas."}, "structure": {"cell": {"a": 6.534}, "sites": [["K", "4a", 0, 0, 0], ["Br", "4b", 0.5, 0.5, 0.5]], "relaxed_in": "vdW-DF3-opt2", "starting_structure": "a measured one from the Crystallography Open Database"}, "values": {"longitudinal_sound_speed_of_a_polycrystal_in_km/s": 3.2, "shear_sound_speed_of_a_polycrystal_in_km/s": 1.78, "Debye_mean_of_the_sound_speeds_in_km/s": 1.88, "highest_sound_speed_in_any_direction_in_km/s": 3.9, "lowest_sound_speed_in_any_direction_in_km/s": 1.33, "acoustic_impedance_of_a_polycrystal_in_MRayl": 9.1, "Debye_temperature_from_the_elastic_constants_in_K": 172, "least_lattice_thermal_conductivity_at_300_K_by_Cahill's_model_in_W/(m_K)": 0.34, "lattice_thermal_conductivity_at_300_K_by_Slack's_formula_in_W/(m_K)": 2.5}, "notes_on_the_results": {"notes": ["Sound, from the elastic constants by VASP's vdW-DF3-opt2: in a polycrystal 3.20 km/s lengthwise and 1.78 in shear, from a bulk modulus of 17.0 GPa, a shear modulus of 9.0 GPa and a density of 2.83 g/cm³. Its acoustic impedance is 9.1 MRayl.", "The three waves' speeds in km/s are 3.90, 1.33 and 1.33 along a. Over all directions they range from 1.33 to 3.90.", "Debye temperature: 172 K, from a mean speed of 1.88 km/s, which is over the single crystal's directions and weights the slowest waves most.", "Cahill's model gives 0.34 W/(m K) at 300 K for the conductivity that its lattice would have as a glass, which is roughly the least that it could have.", "Slack's formula gives 2.5 W/(m K) at 300 K, for 2 atoms in the primitive cell and a Grüneisen parameter of 1.63, which is only guessed from Poisson's ratio, 0.27. No scattering of phonons was calculated."]}, "run_times": {"this_calculation": ["The learned potential PET-OMat, finite-difference Hessian to precondition DFT's relaxation, 2 runs (2 atoms): 1 s each on 4 vCPUs (AMD EPYC).", "VASP, vdW-DF3-opt2 relaxation in a fixed cell for the elastic constants, 2 runs (2 atoms, 7×7×7 k-mesh, 1 step): 21 to 24 s each on 16 vCPUs.", "Together these used 12 vCPU-minutes."]}}